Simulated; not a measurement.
{"series": "WSSe (Se–W–S from the bottom) on WSSe (S–W–Se from the bottom), parallel", "what_changes": "the vertical pressure", "about": "These values are gathered from the members' own records, and the series may have further members that aren't given here. A pair of members is compared in the methods that have both. The methods disagree on it if two put it in opposite orders, each by more than any stated margin, and it's otherwise too close to tell if one is within that margin. Signs are counted likewise. A percentage is null where the mean size is within the margin. Agreement between methods doesn't show that they're right.", "quantities": [{"quantity": "the size of the change in the potential's step between the two hollow stackings, in mV", "methods_and_checks": ["Plane-wave PAW DFT in VASP, for free-standing layers with static nuclei, each in its method's own structure. Any values in HSE06 or the RPA are instead single points on the r²SCAN+rVV10 structures. Each layer's type of structure is assumed, and it may never have been made in that form. r²SCAN+rVV10's steps are 10% off measured ones in bilayers and 20% in thicker stacks, for BN and dichalcogenides. It puts MoS₂'s above those of WS₂, MoSe₂ and WSe₂, where the one study of all four puts it lowest. Barriers, binding energies and gaps weren't checked against measurements, and the one wall's width that was is 51% too large. "], "members": [{"member": "0 GPa", "r²SCAN+rVV10": 71.1, "LDA": 98.3, "HSE06-D3(BJ)": 66.3}, {"member": "1 GPa", "r²SCAN+rVV10": 94.1, "LDA": 126.1, "HSE06-D3(BJ)": 89.9}, {"member": "2 GPa", "r²SCAN+rVV10": 115.2, "LDA": 149.7, "HSE06-D3(BJ)": 111.3}, {"member": "4 GPa", "r²SCAN+rVV10": 152.5, "LDA": 187.9, "HSE06-D3(BJ)": 149.5}, {"member": "8 GPa", "r²SCAN+rVV10": 215.2, "LDA": 246.3, "HSE06-D3(BJ)": 214.1}], "agreement": {"all methods": {"on_each_member's_sign": {"agree": 5, "disagree": 0}, "on_each_pair's_order": {"agree": 10, "disagree": 0}}, "LDA against r²SCAN+rVV10": {"on_each_member's_sign": {"agree": 5, "disagree": 0}, "on_each_pair's_order": {"agree": 10, "disagree": 0}, "mean_difference": 32.0, "mean_absolute_difference_as_percent_of_the_mean_size": 24.7, "mean_absolute_difference_in_changes_between_members_as_percent_of_their_mean_size": 5.7}, "HSE06-D3(BJ) against r²SCAN+rVV10": {"on_each_member's_sign": {"agree": 5, "disagree": 0}, "on_each_pair's_order": {"agree": 10, "disagree": 0}, "mean_difference": -3.4, "mean_absolute_difference_as_percent_of_the_mean_size": 2.6, "mean_absolute_difference_in_changes_between_members_as_percent_of_their_mean_size": 2.5}}}, {"quantity": "the barrier to sliding out of the lower hollow, in meV per cell"}, {"quantity": "the spacing in the lower hollow, in Å", "methods_and_checks": ["Plane-wave PAW DFT in VASP, for free-standing layers with static nuclei, each in its method's own structure. Any values in HSE06 or the RPA are instead single points on the r²SCAN+rVV10 structures. Each layer's type of structure is assumed, and it may never have been made in that form. r²SCAN+rVV10's steps are 10% off measured ones in bilayers and 20% in thicker stacks, for BN and dichalcogenides. It puts MoS₂'s above those of WS₂, MoSe₂ and WSe₂, where the one study of all four puts it lowest. Barriers, binding energies and gaps weren't checked against measurements, and the one wall's width that was is 51% too large. "], "members": [{"member": "0 GPa", "r²SCAN+rVV10": 3.334, "LDA": 3.136}, {"member": "1 GPa", "r²SCAN+rVV10": 3.204, "LDA": 3.018}, {"member": "2 GPa", "r²SCAN+rVV10": 3.109, "LDA": 2.932}, {"member": "4 GPa", "r²SCAN+rVV10": 2.969, "LDA": 2.809}, {"member": "8 GPa", "r²SCAN+rVV10": 2.783, "LDA": 2.647}], "agreement": {"margin": 0.005, "all methods": {"on_each_member's_sign": {"agree": 5, "disagree": 0}, "on_each_pair's_order": {"agree": 10, "disagree": 0}}, "LDA against r²SCAN+rVV10": {"on_each_member's_sign": {"agree": 5, "disagree": 0}, "on_each_pair's_order": {"agree": 10, "disagree": 0}, "mean_difference": -0.171, "mean_absolute_difference_as_percent_of_the_mean_size": 5.6, "mean_absolute_difference_in_changes_between_members_as_percent_of_their_mean_size": 11.2}}}, {"quantity": "the gap in the hollow that is lower in r²SCAN+rVV10, in eV", "methods_and_checks": ["Plane-wave PAW DFT in VASP, for free-standing layers with static nuclei, each in its method's own structure. Any values in HSE06 or the RPA are instead single points on the r²SCAN+rVV10 structures. Each layer's type of structure is assumed, and it may never have been made in that form. r²SCAN+rVV10's steps are 10% off measured ones in bilayers and 20% in thicker stacks, for BN and dichalcogenides. It puts MoS₂'s above those of WS₂, MoSe₂ and WSe₂, where the one study of all four puts it lowest. Barriers, binding energies and gaps weren't checked against measurements, and the one wall's width that was is 51% too large. "], "members": [{"member": "0 GPa", "r²SCAN+rVV10": 1.607, "LDA": 1.423, "HSE06": 2.027}, {"member": "1 GPa", "r²SCAN+rVV10": 1.553, "LDA": 1.358, "HSE06": 1.963}, {"member": "2 GPa", "r²SCAN+rVV10": 1.508, "LDA": 1.302, "HSE06": 1.898}, {"member": "4 GPa", "r²SCAN+rVV10": 1.408, "LDA": 1.209, "HSE06": 1.776}, {"member": "8 GPa", "r²SCAN+rVV10": 1.203, "LDA": 1.052, "HSE06": 1.551}], "agreement": {"margin": 0.02, "all methods": {"on_each_member's_sign": {"agree": 5, "disagree": 0}, "on_each_pair's_order": {"agree": 7, "disagree": 0, "too_close_to_tell": 3}}, "LDA against r²SCAN+rVV10": {"on_each_member's_sign": {"agree": 5, "disagree": 0}, "on_each_pair's_order": {"agree": 10, "disagree": 0}, "mean_difference": -0.187, "mean_absolute_difference_as_percent_of_the_mean_size": 12.8, "mean_absolute_difference_in_changes_between_members_as_percent_of_their_mean_size": 13.1}, "HSE06 against r²SCAN+rVV10": {"on_each_member's_sign": {"agree": 5, "disagree": 0}, "on_each_pair's_order": {"agree": 10, "disagree": 0}, "mean_difference": 0.387, "mean_absolute_difference_as_percent_of_the_mean_size": 26.6, "mean_absolute_difference_in_changes_between_members_as_percent_of_their_mean_size": 19.5}}}, {"quantity": "a lone shear wall's width in the continuum model, in nm", "methods_and_checks": ["Plane-wave PAW DFT in VASP, for free-standing layers with static nuclei, each in its method's own structure. Any values in HSE06 or the RPA are instead single points on the r²SCAN+rVV10 structures. Each layer's type of structure is assumed, and it may never have been made in that form. r²SCAN+rVV10's steps are 10% off measured ones in bilayers and 20% in thicker stacks, for BN and dichalcogenides. It puts MoS₂'s above those of WS₂, MoSe₂ and WSe₂, where the one study of all four puts it lowest. Barriers, binding energies and gaps weren't checked against measurements, and the one wall's width that was is 51% too large. "], "members": [{"member": "0 GPa", "r²SCAN+rVV10": 4.74, "LDA": 4.15}, {"member": "1 GPa", "r²SCAN+rVV10": 3.96, "LDA": 3.45}, {"member": "2 GPa", "r²SCAN+rVV10": 3.49, "LDA": 3.03}, {"member": "4 GPa", "r²SCAN+rVV10": 2.9, "LDA": 2.54}, {"member": "8 GPa", "r²SCAN+rVV10": 2.28, "LDA": 2.03}]}]}